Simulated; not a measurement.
{"formula": "NaTl2CuF8", "space_group": "P-1", "property": "Bader charges", "method": {"name": "r²SCAN+U (U = 3 eV on Cu), with Bader's analysis of the density", "program": "our DFT code", "known_error": "In our tests on over 100 crystals, our DFT code's and VASP's mean charges of an element differed by 0.01 e in the median, and by about 0.3 e at most, in perchlorates, where our DFT code's match a calculation with all the electrons."}, "notes": ["A Bader charge is not an oxidation state: in a salt it's usually smaller, and in an alloy it also counts how the atoms share the space.", "Our own script averages the atoms' charges, and gives any maximum of the density on a bond between two like atoms of a non-metal or metalloid to those atoms.", "Electrons between the atoms, as in an electride, count as an atom's unless the density has a maximum there.", "The values leave out spin–orbit coupling.", "The remaining notes are on the crystal's structure and ground state.", "r²SCAN+U can choose the wrong magnetic order, or give one to a crystal that really has none."], "caution": "The crystal's structure or ground state is in some doubt; see the notes after the results.", "structure": {"cell": {"a": 4.142, "b": 5.371, "c": 7.465, "alpha": 86.72, "beta": 88.73, "gamma": 86.77}, "sites": [["Na", "1a", 0, 0, 0], ["Tl", "2i", 0.4343, 0.4931, 0.2485], ["Cu", "1b", 0, 0, 0.5], ["F", "2i", 0.0807, 0.3357, 0.7516], ["F", "2i", 0.1175, 0.1507, 0.2775], ["F", "2i", 0.3681, 0.7523, 0.4977], ["F", "2i", 0.4302, 0.7406, 0.9867]], "relaxed_in": "r²SCAN+U (U = 3 eV on Cu)", "starting_structure": "a calculated one from the Alexandria database"}, "values": {"mean_charges_e": {"Na": 0.91, "Tl": 1.72, "Cu": 1.39, "F": -0.72}, "mean_basin_volumes_Å3": {"Na": 8.3, "Tl": 16.7, "Cu": 10.8, "F": 14.1}}, "ground_state": {"method": "r²SCAN+U", "program": "our DFT code", "energy_above_hull_meV_per_atom": 72, "magnetic_order": "antiferromagnetic"}, "notes_on_the_results": {"notes": ["The remaining notes are on the crystal's structure and ground state.", "The ground state's Fermi level lies about 1.4 eV above a gap of about 1.6 eV, with 2 electrons between them for every 24 atoms.", "The crystal comes out as a metal with its U, which suits insulators: a U favours moments, and an order of charges or orbitals that would open a gap can be missed."]}, "run_times": {"this_property": ["Our DFT code, r²SCAN+U single point with Bader charges (24 atoms, 288 k-points, spin-polarised): 2.0 min on 16 vCPUs (Intel Xeon)."]}}